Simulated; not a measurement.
{"formula": "KCu3O2(AsO4)2", "space_group": "C2/m", "property": "magnetic ordering temperature, exchange couplings and magnons", "method": {"name": "r²SCAN fit to collinear orders' energies, with a classical Monte Carlo", "program": "The DFT code and UppASD 6.0.2", "known_error": "Our tests had too few crystals with such spins to give its error."}, "notes": ["These values belong to the calculated collinear order, which may well not be the real one, and another order would have others.", "The couplings are from the energies of collinear orders, with the relaxed crystal held. 10 runs were made, in cells of up to 32 atoms. The k-meshes have 48 to 60 points.", "The Curie–Weiss temperature is much rougher than an ordering temperature, and can have the wrong sign where couplings compete.", "With the same couplings, quantum spins S would have mean-field and Curie–Weiss temperatures (S + 1)/S times as large as these classical ones.", "An element's sites are numbered as they come in the structure.", "The remaining notes are on the crystal's structure and ground state.", "r²SCAN can choose the wrong magnetic order, or give one to a crystal that really has none."], "caution": "Some of these results are doubtful; see the notes after them.", "values": {"curie_temperature_K": null}, "structure": {"cell": {"a": 9.906, "b": 5.949, "c": 7.931, "beta": 115.65}, "sites": [["K", "2a", 0, 0, 0], ["Cu", "2c", 0, 0, 0.5], ["Cu", "4f", 0.25, 0.25, 0.5], ["As", "4i", 0.4429, 0, 0.238], ["O", "4i", 0.2073, 0, 0.5988], ["O", "4i", 0.2939, 0, 0.282], ["O", "4i", 0.3894, 0, 0.0045], ["O", "8j", 0.0467, 0.2596, 0.3349]], "relaxed_in": "r²SCAN", "starting_structure": "a calculated one from the Materials Project"}, "ground_state": {"method": "r²SCAN", "program": "dft", "energy_above_hull_meV_per_atom": 104, "magnetic_order": "ferromagnetic", "kind_of_order_is_decided_in_this_method": false}, "notes_on_the_results": {"notes": ["The fit is too poor for any of the figures below to be given as a value. Such a misfit comes from couplings of more than two spins, from orbitals that are filled differently in different orders, or from longer couplings than could be fitted.", "They are fitted to E = −Σ J e·e over pairs of unit vectors, so a positive J favours parallel spins. There are 4 couplings, out to 7.9 Å, which take in those of longer bonds. Of the couplings, 2 are too small to tell from none, and taken as none. The fit misses the energies by 1.3 meV per spin, where those energies span 8.2 meV per spin. The spins are Cu1 2.0 μB, as their shares of the net moment when all are parallel.", "The chief couplings in meV, each with the first atom's number of such neighbours: Cu1–Cu1 +0.84 (4 at 5.78 Å), +1.76 (2 at 7.93 Å).", "All of one atom's couplings add up to: Cu1 +6.87 meV.", "In the model this order is stable against every small turn, so no spiral, canting or other order lies lower.", "In a classical Monte Carlo (UppASD) it orders at 18 K, against 27 K in mean field. The Curie–Weiss temperature is +27 K.", "Magnons, by UppASD's linear spin-wave theory without anisotropy: their band is 14 meV wide, and the stiffness D of ħω = Dq² is 38 meV Å², the geometric mean of three principal values that run from 15 to 120. That is an exchange stiffness A of 0.14 pJ/m.", "The remaining notes are on the crystal's structure and ground state.", "Started from a learned potential's guess instead, DFT relaxes the crystal into another form, with space group C2/m and 13.32 Å³ per atom, which is 8 meV per atom lower.", "Another structure of this formula, one from the Materials Project in space group C2/m too but with its atoms arranged differently, lies 8 meV per atom below the crystal.", "Without a U, the gap in r²SCAN of a compound with moments on an open d shell can be several times too narrow."]}, "run_times": {"this_property": ["r²SCAN single point, 10 runs (32 atoms, spin-polarised): from 18 s (50 k-points) to 40 s (54 k-points) on 16 vCPUs (AMD EPYC), summing to 4.8 min.", "UppASD, classical Heisenberg Monte Carlo temperature scan with the model's ground state and spin waves (1 spin and 3 couplings per cell, supercells of some thousands of spins): 14 s on 16 vCPUs (Intel Xeon).", "Together these used 81 vCPU-minutes."]}}